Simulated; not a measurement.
{"formula": "K2TlPuO6", "space_group": "Fm-3m", "property": "lattice thermal conductivity", "of": {"temperature_K": 300}, "method": {"name": "harmonic phonons by finite displacements in r²SCAN", "program": "Our DFT code for the forces and phonopy 4.13 for the interpolation, with our own scripts for the force constants and sums", "known_error": "In our tests of r²SCAN, 11 of 136 crystals with a measured structure had an imaginary mode, and in 7 crystals whose lowest mode was at 20i to 73i cm⁻¹, VASP's lay within 9 cm⁻¹ of it."}, "notes": ["Its magnetic state has less symmetry than its space group, as has any distortion that comes with it, which can split modes, and where it makes two kinds of one named point, the softer is listed.", "The vibrations are calculated without spin–orbit coupling, which can shift them with such heavy atoms.", "We haven't tested the vibrations of any compound of Np, Pu, Am or Cm against measurement.", "The remaining notes are on the crystal's structure and ground state.", "A partly filled 5f shell has several states in r²SCAN, and a calculation can end in one that is up to 0.1 eV per atom above the lowest, with another gap and another ranking of the magnetic orders.", "r²SCAN puts the filled 5f levels of plutonium too high and the empty ones too low, so the real gap may be much wider than r²SCAN's, as it was by 1.5 to 2 eV in our tests of three dioxides.", "With spin–orbit coupling a gap in r²SCAN is usually too narrow, so it needn't be nearer the real one than the gap without.", "r²SCAN can choose the wrong magnetic order, or give one to a crystal that really has none."], "caution": "Some of these results are doubtful; see the notes after them.", "structure": {"cell": {"a": 8.463}, "sites": [["K", "8c", 0.25, 0.25, 0.25], ["Tl", "4a", 0, 0, 0], ["Pu", "4b", 0.5, 0.5, 0.5], ["O", "24e", 0.2643, 0, 0]], "relaxed_in": "r²SCAN", "starting_structure": "a calculated one from the Alexandria database"}, "values": {"conductivity_W_per_m_K": null}, "ground_state": {"method": "r²SCAN", "program": "our DFT code", "energy_above_hull_meV_per_atom": 9, "magnetic_order": "antiferromagnetic"}, "notes_on_the_results": {"notes": ["No conductivity was calculated, since the Boltzmann equation needs every phonon to be real.", "There are imaginary modes at 1 of the 4 wavevectors that were calculated. The lowest calculated mode is 23i cm⁻¹ at Γ. It has 100% of its kinetic energy on O. O moves furthest. So the crystal would probably distort at 0 K, unless zero-point motion prevents it. Heat can make such a structure stable, which harmonic phonons can't show.", "The remaining notes are on the crystal's structure and ground state.", "The ground state's moments on plutonium are the spins alone, without the orbital moments that spin–orbit coupling brings. The real moments on plutonium, and their order, may be quite different, or they may vanish."]}, "run_times": {"this_property": ["Our DFT code, r²SCAN single point (20 atoms, 108 k-points, spin-polarised): 1.9 min on 4 vCPUs (Intel Xeon).", "Our DFT code, r²SCAN single point, 29 runs (spin-polarised): from 85 s (20 atoms, 108 k-points) to 12 min (40 atoms, 54 k-points) on 16 vCPUs, summing to 1.9 h.", "Our DFT code, PBEsol+U single point, 5 runs (20 atoms, spin-polarised): from 14 s (3×3×3 k-mesh, light settings) to 61 s (108 k-points) on 4 vCPUs, summing to 2.4 min.", "Our DFT code, PBEsol+U search for the lowest filling of the orbitals, 2 runs (20 atoms, 8 k-points, spin-polarised, light settings): 5 to 19 s each on 4 vCPUs (Intel Xeon).", "Our DFT code, PBEsol+U relaxation (20 atoms, 36 k-points, spin-polarised, 13 steps): 4.4 min on 4 vCPUs (Intel Xeon).", "Our DFT code, PBEsol+U single point with band energies, 3 runs (20 atoms, 108 k-points, spin-polarised): from 11 s (bands at 27 k-points) to 40 s (bands at 18 k-points) on 16 vCPUs, summing to 79 s.", "Our DFT code, PBEsol+U DFPT permittivity and Born charges with their ground state (20 atoms, 72 k-points, 144-point k-mesh for the field's response in a reduced basis, spin-polarised): 6.8 min on 16 vCPUs (Intel Xeon).", "phonopy, phonon spectrum and thermal properties from given force constants (10 atoms): 4 s on 4 vCPUs (AMD EPYC).", "phonopy, phonon density of states from given force constants (10 atoms): 3 s on 4 vCPUs (AMD EPYC).", "Together these used 33 vCPU-hours."]}}